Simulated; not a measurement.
{"formula": "Na4P4O12·4H2O", "space_group": "P-1", "property": "Seebeck coefficient against doping and temperature", "of": {"carriers": "holes"}, "method": {"name": "Boltzmann equation at a constant relaxation time, on r²SCAN's bands with spin–orbit coupling", "program": "The DFT code and BoltzTraP2 26.3.1", "known_error": "In our only tests with gaps over 1 eV in r²SCAN, on three oxides and TiCoSb, whose gaps reach 2.2 eV, it fell short of all 14 measured coefficients, typically by a third. Our checks add no k-points between the lines that a note describes, so a value can occasionally be off by several times what they show, above all where many bands cross near an edge, as in a supercell."}, "notes": ["Each mass is that of one parabolic band with as many holes and the same conductivity or Seebeck coefficient.", "The values without an axis are for grains of all orientations side by side. In so low a symmetry the axes are the conductivity's principal ones, which are found anew at each doping and temperature.", "While one sign of carrier conducts, the coefficient depends on how the relaxation time changes with energy, and not on its length. The second set of values has scattering in proportion to the density of states, which in doped crystals missed measurements by more, nearly always falling short, and sometimes had the wrong sign.", "Doping only moves the Fermi level in the static crystal's bands, which is crude at 10²¹ per cm³. Phonon drag and polarons are left out, and whether the crystal can be so doped or so heated isn't calculated.", "The remaining notes are on the crystal's structure and ground state.", "A real form can lie above another if it is made at high pressure or temperature. DFT can also misrank two forms, as r²SCAN puts rutile above anatase, and hcp Co above bcc.", "The gap in r²SCAN is typically 20 to 30% too narrow, by our tests."], "caution": "Some of these results are doubtful; see the notes after them.", "values": {"net_doping_per_cm3": [1e+18, 1e+19, 1e+20, 1e+21], "seebeck_coefficient_microvolt_per_K": {"300 K": [736, 538, 339, 143], "600 K": [788, 590, 391, 191], "900 K": [821, 623, 424, 225]}, "seebeck_coefficient_with_scattering_by_density_of_states_microvolt_per_K": {"300 K": [709, 511, 312, 116], "600 K": [770, 572, 374, 174], "900 K": [803, 604, 406, 206]}, "seebeck_coefficient_by_axis_microvolt_per_K": {"best conducting": {"300 K": [732, 533, 335, 135], "600 K": [779, 580, 382, 181], "900 K": [803, 605, 406, 205]}, "second": {"300 K": [746, 547, 350, 163], "600 K": [804, 606, 407, 208], "900 K": [836, 638, 440, 241]}, "third": {"300 K": [743, 545, 347, 151], "600 K": [818, 619, 421, 227], "900 K": [906, 708, 510, 319]}}, "conductivity_over_relaxation_time_1e18_per_ohm_m_s": {"300 K": [0.0013, 0.013, 0.12, 0.98], "600 K": [0.00063, 0.0063, 0.062, 0.55], "900 K": [0.00043, 0.0043, 0.042, 0.39]}, "conductivity_over_relaxation_time_by_axis_1e18_per_ohm_m_s": {"best conducting": {"300 K": [0.0026, 0.026, 0.26, 2.0], "600 K": [0.0012, 0.012, 0.12, 1.1], "900 K": [0.00079, 0.0078, 0.078, 0.7]}, "second": {"300 K": [0.00099, 0.0099, 0.096, 0.77], "600 K": [0.00055, 0.0055, 0.055, 0.5], "900 K": [0.0004, 0.004, 0.04, 0.38]}, "third": {"300 K": [0.00019, 0.0019, 0.019, 0.15], "600 K": [0.0001, 0.001, 0.01, 0.094], "900 K": [9.3e-05, 0.00093, 0.0093, 0.089]}}, "fermi_level_below_the_valence_band_top_eV": {"300 K": [-0.18, -0.12, -0.06, 0.0], "600 K": [-0.41, -0.29, -0.17, -0.05], "900 K": [-0.65, -0.47, -0.29, -0.11]}, "conductivity_mass_in_electron_masses": {"300 K": [22, 22, 23, 29], "600 K": [45, 45, 46, 51], "900 K": [66, 66, 67, 73]}, "seebeck_mass_in_electron_masses": {"300 K": [6.5, 6.5, 6.5, 5.7], "600 K": [4.9, 4.9, 4.9, 4.5], "900 K": [4.2, 4.2, 4.2, 4.0]}, "highest_power_factor_over_relaxation_time_1e10_W_per_m_K2_s": {"300 K": 2.3, "600 K": 2.0, "900 K": 2.0}, "doping_at_that_power_factor_per_cm3": {"300 K": 5e+20, "600 K": 9e+20, "900 K": 1e+21}, "seebeck_coefficient_at_that_power_factor_microvolt_per_K": {"300 K": 198, "600 K": 198, "900 K": 225}, "gap_of_these_bands_eV": 5.96}, "structure": {"cell": {"a": 6.319, "b": 6.64, "c": 9.478, "alpha": 93.38, "beta": 103.51, "gamma": 107.63}, "sites": [["Na", "2i", 0.0709, 0.1696, 0.3683], ["Na", "2i", 0.2592, 0.4435, 0.0938], ["H", "2i", 0.1706, 0.8711, 0.0682], ["H", "2i", 0.2084, 0.7854, 0.926], ["H", "2i", 0.2108, 0.3402, 0.7724], ["H", "2i", 0.3295, 0.1932, 0.8469], ["P", "2i", 0.2475, 0.7266, 0.4103], ["P", "2i", 0.489, 0.9019, 0.7142], ["O", "2i", 0.0716, 0.8316, 0.4179], ["O", "2i", 0.1447, 0.7379, 0.0076], ["O", "2i", 0.1773, 0.5122, 0.3257], ["O", "2i", 0.3006, 0.9055, 0.7831], ["O", "2i", 0.2957, 0.1263, 0.1985], ["O", "2i", 0.3269, 0.3392, 0.8594], ["O", "2i", 0.3904, 0.7186, 0.5741], ["O", "2i", 0.4556, 0.8806, 0.356]], "relaxed_in": "r²SCAN", "starting_structure": "a measured one from the Crystallography Open Database"}, "ground_state": {"method": "r²SCAN", "program": "dft", "energy_above_hull_meV_per_atom": 31, "magnetic_order": "none"}, "notes_on_the_results": {"notes": ["The holes are so heavy that they may hop rather than move in bands, which the calculation assumes.", "The bands have a gap of 5.96 eV, against a gap of 5.96 eV without spin–orbit coupling.", "Within 0.3 eV of their top, the valence bands have maxima at the zone-boundary point k = (0, 0.5, −0.5) (one valley), at the zone-boundary point k = (0, 0.5, 0) (one valley, 0.07 eV lower) and at the zone-boundary point k = (0, 0, 0.5) (one valley, 0.26 eV lower). Here k is in the reciprocal axes of the conventional cell. Valleys with a barrier of under 15 meV between them count as one. Where two bands cross, the interpolation can make the crossing look like a valley.", "The sums count the calculated bands' states within 1.2 eV of the band edges, with BoltzTraP2's limit on the Fermi function's argument (fd._FD_XMAX) set to 60. For the second set, our script finds the mean squared velocity at each energy in bins of 0.005 meV, on up to eight randomly shifted k-meshes.", "BoltzTraP2 interpolated the bands from 996 k-points that symmetry leaves distinct, and misses further points near the edges by about 1 meV. The crystal's lattice planes lie up to 9.1 Å apart, so each k-point near a band edge was put on a line of 16 across the zone, at right angles to those planes. As a check, the sums were repeated with lines of half as many, and with a Fourier series that is smoother from one line to the next, each time with other random shifts. That changes the given tables of Seebeck coefficients and conductivities by 1% or less, with a coefficient's size taken as at least 86 μV/K and at most 500.", "The highest power factor is sought among the dopings of 10¹⁷ to 10²¹ per cm³ that give the coefficient the carriers' own sign, and leave the Fermi level within 0.5 eV of the gap. At 900 K it is still rising at one of those limits.", "The remaining notes are on the crystal's structure and ground state.", "The crystal lies 31 meV per atom above another structure of this formula, a measured one (COD 8000213) in space group P2_1/c."]}, "run_times": {"this_property": ["r²SCAN+SOC single point with band energies, 3 runs (32 atoms, 24 k-points): from 38 s (bands at 7 k-points) to 2.3 min (bands at 111 k-points) on 16 vCPUs (Intel Xeon), summing to 4.4 min.", "r²SCAN+SOC single point with band energies, 4 runs (32 atoms, 24 k-points): from 2.4 min to 5.5 min (both of those: bands at 216 k-points) on 16 vCPUs (Intel Xeon), summing to 17 min.", "BoltzTraP2, band interpolation and Boltzmann transport, 3 runs (32 atoms, 17 bands): from 25 s to 33 s (both of those: 996 irreducible k-points) on 4 vCPUs (AMD EPYC), summing to 89 s.", "BoltzTraP2, band interpolation and search for valleys (32 atoms, 17 bands, 140 irreducible k-points): 8 s on 4 vCPUs (Intel Xeon).", "Together these used 5.9 vCPU-hours."]}}